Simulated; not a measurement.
{"formula": "NaNb3O8", "space_group": "Ibam", "property": "spin–orbit splittings at the band edges", "method": {"name": "r²SCAN with spin–orbit coupling", "program": "dft", "known_error": "In our tests on 11 semiconductors with no atom heavier than tellurium, r²SCAN's split-off energies were typically 5% under the measured ones (in Carrier and Wei, arXiv:cond-mat/0403409), while its gaps are usually too narrow, and its spin splittings have had only one test against measurement (Sakano et al., arXiv:1205.3005)."}, "notes": ["The bands, and so the gap, were made self-consistent with spin–orbit coupling, with no atom moved.", "The crystal has an inversion, which with time reversal keeps every level twofold, so no band's spins are split.", "Coordinates of k are in the reciprocal axes of the conventional cell.", "The remaining notes are on the crystal's structure and ground state.", "A real form can lie above another if it is made at high pressure or temperature. DFT can also misrank two forms, as r²SCAN puts rutile above anatase, and hcp Co above bcc.", "The gap in r²SCAN is typically 20 to 30% too narrow, by our tests."], "values": {"r²SCAN_gap_without_the_coupling_eV": 2.77, "r²SCAN_gap_with_the_coupling_eV": 2.77, "valence_top_at": "near k = (0, 0.42, 0)", "conduction_bottom_at": "near k = (0.01, 1, 0.18)", "valence_spin_splitting_meV": 0, "valence_spin_splitting_coefficient_α_eV_Å": 0, "conduction_spin_splitting_meV": 0, "conduction_spin_splitting_coefficient_α_eV_Å": 0}, "structure": {"cell": {"a": 7.35, "b": 10.272, "c": 7.089}, "sites": [["Na", "4a", 0, 0, 0.25], ["Nb", "4b", 0.5, 0, 0.25], ["Nb", "8j", 0.2467, 0.2371, 0], ["O", "8j", 0.0183, 0.1653, 0], ["O", "8j", 0.1038, 0.5789, 0], ["O", "16k", 0.1992, 0.3619, 0.1995]], "relaxed_in": "r²SCAN", "starting_structure": "a measured one from the Crystallography Open Database"}, "ground_state": {"method": "r²SCAN", "program": "dft", "energy_above_hull_meV_per_atom": 13, "magnetic_order": "none"}, "notes_on_the_results": {"notes": ["Without the coupling, neither edge is a threefold level that lies clear of the other bands, so no split-off energy is given.", "The remaining notes are on the crystal's structure and ground state.", "The crystal lies 13 meV per atom above another structure of this formula, one built by analogy with a form of LiNb₃O₈, in space group P2_1/c."]}, "run_times": {"this_property": ["r²SCAN+SOC single point with band energies (24 atoms, 45 k-points, with a search for the band edges over many further k-points): 21 s on 16 vCPUs (AMD EPYC)."]}}